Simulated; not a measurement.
{"formula": "TaPdPtCu", "space_group": "I-4m2", "property": "plasma frequency and Fermi velocity", "method": {"name": "r²SCAN", "program": "The DFT code and BoltzTraP2 26.3.1", "known_error": "In our tests on 28 metals, its plasma frequencies missed the measured ones by 13% in the median and were mostly too high, most of all in the magnets Fe and FeSn, at 1.7 and 2.6 times the measured."}, "notes": ["BoltzTraP2 interpolated the bands from 301 irreducible k-points. The sums over the Fermi surface are at 300 K, without spin–orbit coupling. The plasma frequency is Drude's, unscreened. All electrons are taken to have one mean free path λ, which isn't calculated. Correlations that make electrons heavier are left out."], "structure": {"cell": {"a": 3.899, "c": 7.704}, "sites": [["Ta", "2a", 0, 0, 0], ["Pd", "2c", 0, 0.5, 0.25], ["Pt", "2d", 0, 0.5, 0.75], ["Cu", "2b", 0, 0, 0.5]], "relaxed_in": "r²SCAN", "starting_structure": "a calculated one from the Alexandria database"}, "values": {"plasma_frequency_eV": 2.47, "rms_fermi_velocity_1e5_m_per_s": 3.06, "resistivity_times_mean_free_path_1e-16_ohm_m2": 30.5, "lowest_plasma_frequency_eV": 1.89, "highest_plasma_frequency_eV": 2.71, "resistivity_times_mean_free_path_along_best_axis_1e-16_ohm_m2": 29.0, "resistivity_times_mean_free_path_along_worst_axis_1e-16_ohm_m2": 34.1}, "ground_state": {"method": "r²SCAN", "program": "dft", "energy_above_hull_meV_per_atom": 16, "magnetic_order": "none"}, "notes_on_the_results": {"notes": ["The plasma frequency is 2.71 eV in the ab plane and 1.89 along c, with a root mean square of 2.47. On their own k-mesh, these sums have 0.36 states per eV and atom at the Fermi level.", "The resistivity times λ is 29.0 × 10⁻¹⁶ Ω m² in the ab plane and 34.1 along c, with a harmonic mean of 30.5."]}, "run_times": {"this_property": ["r²SCAN single point with band energies, 3 runs (4 atoms, 800 k-points): from 11 s (bands at 114 k-points) to 23 s (bands at 320 k-points) on 4 vCPUs (AMD EPYC), summing to 53 s.", "BoltzTraP2, band interpolation and Boltzmann transport, 2 runs (4 atoms, 4 bands): 6 s (114 irreducible k-points) and 7 s (301 irreducible k-points) on 4 vCPUs (AMD EPYC).", "Together these used 4.4 vCPU-minutes."]}}